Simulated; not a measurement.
{"formula": "SrIr2Sn2", "space_group": "I4/mmm", "property": "Mössbauer parameters", "of": {"nucleus": "193Ir"}, "method": {"name": "r²SCAN", "program": "dft", "known_error": "These runs use's own PAW data, which differ from the ground state's."}, "notes": ["Spin–orbit coupling is left out, which can move the gradients at and beside Ir and Sn. In our tests it moved some heavy elements' by next to nothing, and Bi's in Bi₂Se₃ by over half."], "structure": {"cell": {"a": 4.519, "c": 10.933}, "sites": [["Sr", "2a", 0, 0, 0], ["Ir", "4e", 0, 0, 0.3871], ["Sn", "4d", 0, 0.5, 0.25]], "relaxed_in": "r²SCAN", "starting_structure": "a calculated one from the Open Quantum Materials Database"}, "values": {"sites": {"Ir": {"isomer_shift_mm_per_s": 0.92, "quadrupole_splitting_mm_per_s": -0.93, "Vzz_1e21_V_per_m2": -6.06, "asymmetry": 0, "Vzz_axis": "along c (towards a neighbouring Ir)"}}}, "ground_state": {"method": "r²SCAN", "program": "dft", "energy_above_hull_meV_per_atom": 62, "magnetic_order": "none"}, "notes_on_the_results": {"notes": ["The parameters are for atoms at rest. Velocities are for the γ ray of 73 keV. The splitting has the sign of eQVzz, for the ground level's tabulated quadrupole moment Q of +751 mb (Stone, IAEA, INDC(NDS)-0833, 2021).", "At Ir, a coarser mesh of k-points changes the quadrupole splitting by 0.08 mm/s.", "By Löwdin's projections in the DFT code, Ir's d orbitals hold 8.12 electrons, and dxy + dx²−y² − (dxz + dyz)/2 − dz² is +0.14, with z along the axis of Vzz. These counts move charge from anions to cations, so they compare only between sites with like neighbours, and to about 0.03 electron. A positive imbalance makes Vzz more positive, but uneven p orbitals, which aren't counted, often outweigh it.", "The isomer shift is against Ir metal, from the density at the nucleus by a straight line that is fitted to the measured shifts of 7 sites. So few sites make the known error itself unsure, and five of them are complex ions, which we calculated in salts of our own choice.", "The remaining notes are on the crystal's structure and ground state.", "The crystal lies 62 meV per atom above another structure of this formula, one from OQMD in space group P4/nmm."]}, "run_times": {"this_property": ["r²SCAN single point with electric field gradients (5 atoms, 3,888 k-points): 51 s on 4 vCPUs (Intel Xeon).", "r²SCAN single point with electric field gradients on a coarser k-mesh as a check (5 atoms, 1,600 k-points): 29 s on 4 vCPUs (Intel Xeon).", "r²SCAN single point (5 atoms, 864 k-points): 30 s on 4 vCPUs (Intel Xeon).", "Together these used 7.3 vCPU-minutes."]}}